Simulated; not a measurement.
{"formula": "PdSiSe3", "space_group": "C2/m", "property": "spin–orbit splittings at the band edges", "method": {"name": "r²SCAN with spin–orbit coupling", "program": "dft", "known_error": "In our tests on 11 semiconductors with no atom heavier than tellurium, r²SCAN's split-off energies were typically 5% under the measured ones (in Carrier and Wei, arXiv:cond-mat/0403409), while its gaps are usually too narrow, and its spin splittings have had only one test against measurement (Sakano et al., arXiv:1205.3005)."}, "notes": ["The bands, and so the gap, were made self-consistent with spin–orbit coupling, with no atom moved.", "The crystal has an inversion, which with time reversal keeps every level twofold, so no band's spins are split.", "Coordinates of k are in the reciprocal axes of the conventional cell.", "The remaining notes are on the crystal's structure and ground state.", "The gap in r²SCAN+rVV10 is typically 20 to 30% too narrow, by our tests."], "structure": {"cell": {"a": 14.609, "b": 3.579, "c": 9.484, "beta": 105.62}, "sites": [["Pd", "4i", 0.1099, 0, 0.4716], ["Si", "4i", 0.4145, 0, 0.1965], ["Se", "4i", 0.1286, 0, 0.9604], ["Se", "4i", 0.3211, 0, 0.3549], ["Se", "4i", 0.4241, 0, 0.7116]], "relaxed_in": "r²SCAN+rVV10", "starting_structure": "a calculated one, made by putting other elements into a structure from the Materials Project or the Crystallography Open Database and relaxing it with the learned potential PET-OMat"}, "values": {"r²SCAN_gap_without_the_coupling_eV": 1.15, "r²SCAN_gap_with_the_coupling_eV": 1.14, "valence_top_at": "near k = (0.17, 0, 0.46)", "conduction_bottom_at": "near k = (0.02, 0.23, −0.5)", "valence_spin_splitting_meV": 0, "valence_spin_splitting_coefficient_α_eV_Å": 0, "conduction_spin_splitting_meV": 0, "conduction_spin_splitting_coefficient_α_eV_Å": 0}, "ground_state": {"method": "r²SCAN+rVV10", "program": "dft", "energy_above_hull_meV_per_atom": 0, "magnetic_order": "none"}, "notes_on_the_results": {"notes": ["Without the coupling, neither edge is a threefold level that lies clear of the other bands, so no split-off energy is given."]}, "run_times": {"this_property": ["r²SCAN single point, 2 runs (10 atoms): 8 s (60 k-points) and 17 s (180 k-points) on 4 vCPUs.", "r²SCAN single point with band energies, 4 runs (10 atoms, 60 k-points): from 9 s (bands at 41 k-points) to 39 s (bands at 89 k-points) on 4 vCPUs, summing to 75 s.", "r²SCAN+SOC single point with band energies (10 atoms, 60 k-points, with a search for the band edges over many further k-points): 15 s on 16 vCPUs (AMD EPYC).", "Together these used 11 vCPU-minutes."]}}